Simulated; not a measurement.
{"formula": "EuIrGe3", "space_group": "I4mm", "property": "relaxed structure and ground state", "method": {"name": "r²SCANh", "program": "dft", "in_general": "The crystal is relaxed with density functional theory in a plane-wave PAW code, using r²SCANh, a hybrid of r²SCAN with a tenth of exact exchange, with spin. DFT starts from a learned potential's guess (PET-MAD or PET-OMat) where that lies near the starting structure, and from the starting structure too where the guess goes far. A few collinear magnetic orders are tried wherever a moment survives, and the relaxation keeps the starting symmetry unless such an order lowers it. All this is at 0 K, for perfectly ordered crystals, without zero-point energy, spin–orbit coupling, a Hubbard U or long-range dispersion forces. Here r²SCAN relaxes each crystal first and searches its magnetic orders. r²SCANh then relaxes it again on a coarser k-mesh, and its energy is corrected to the usual mesh by the change that r²SCAN shows between the two. That leaves an error of about 2 meV per atom in an insulator, and up to 20 in a metal. Where both functionals give a crystal no moments and a gap of over 0.15 eV, and r²SCAN shows that the coarser mesh displaces its structure, that is corrected in the same way."}, "notes": ["Eu's 4f electrons are in the valence. Functionals often place such levels poorly, and we haven't tested r²SCANh on them.", "r²SCANh began from r²SCAN's result, and ran on a coarser k-mesh. Its energy is corrected to the usual mesh by the change that r²SCAN shows between the two, which in a metal leaves it uncertain by 5 to 20 meV per atom."], "structure": {"cell": {"a": 4.433, "c": 10.005}, "sites": [["Eu", "2a", 0, 0, 0], ["Ir", "2a", 0, 0, 0.3469], ["Ge", "2a", 0, 0, 0.5845], ["Ge", "4b", 0, 0.5, 0.2437]], "relaxed_in": "r²SCANh", "starting_structure": "a calculated one from the Materials Project", "before_relaxation": {"space_group": "I4mm", "cell": {"a": 4.472, "c": 10.135}, "sites": [["Eu", "2a", 0, 0, 0], ["Ir", "2a", 0, 0, 0.3474], ["Ge", "2a", 0, 0, 0.584], ["Ge", "4b", 0, 0.5, 0.2447]]}}, "values": {"volume_Å3_per_atom": 19.66, "density_g_per_cm3": 9.49, "formation_energy_eV_per_atom": -0.639, "band_gap_eV": 0.0, "magnetic_order": "antiferromagnetic", "net_spin_moment_μB_per_formula_unit": 0.0, "largest_atomic_spin_moment_μB": 6.84}, "notes_on_the_results": {"notes": ["Relaxed EuIrGe₃: space group I4mm, 5 atoms in the primitive cell, 19.66 Å³ per atom, 9.49 g/cm³", "Neighbours: Eu has 12 Ge (4 at 3.25, 4 at 3.30 and 4 at 3.39 Å) and 5 Ir (1 at 3.47 and 4 at 3.49 Å). Ir has 5 Ge (1 at 2.38 and 4 at 2.45 Å) and 5 Eu (1 at 3.47 and 4 at 3.49 Å). Ge1 has 1 Ir at 2.38 Å, 4 Ge at 2.73 Å and 4 Eu at 3.25 Å. Ge2 has 2 Ir at 2.45 Å (130° apart), 2 Ge at 2.73 Å and 4 Eu (2 at 3.30 and 2 at 3.39 Å) [4 more Ge at 3.13 Å].", "Formation energy: −0.639 eV per atom, from distorted bcc Eu (space group Cmme, antiferromagnetic in the lowest state that our search found in r²SCANh), fcc Ir (space group Fm-3m) and Ge (space group Fd-3m).", "Magnetism: undecided, since r²SCANh can't rank its best parallel and opposed orders. The results here are for the one that is antiferromagnetic, with no net moment. Spins are opposed in half of the Eu–Eu pairs at 4.43 Å and in half at 5.90 Å. The spins form alternating (101) layers, 4.1 Å apart. The moments within atomic spheres, whose radii are about 0.4 of each atom's shortest bond and so grow with it, are Eu ±6.84 μB. r²SCAN searched the magnetic orders from four collinear starts, and its best with opposed spins was then relaxed in r²SCANh, as were parallel spins. In r²SCANh it lies 3.6 meV per Eu below them, give or take 100 on these k-meshes, which is too little to rank them. The order that can't be ranked against this one has a net moment. In r²SCAN itself, the best order with opposed spins lies 8.2 meV per Eu below parallel spins.", "r²SCAN had relaxed the crystal to 19.70 Å³ per atom.", "Band gap (r²SCANh): none, so it is a metal."]}, "run_times": {"this_calculation": ["r²SCAN single point, 12 runs (spin-polarised): from 8 s (5 atoms, 5×5×5 k-mesh) to 43 s (10 atoms, 216 k-points, light settings) on 4 vCPUs, summing to 4.2 min.", "r²SCAN single point, 3 runs (10 atoms, spin-polarised): from 32 s (512 k-points) to 35 s (480 k-points) on 16 vCPUs, summing to 1.7 min.", "r²SCAN relaxation (5 atoms, 400 k-points, spin-polarised, 6 steps): 29 s on 4 vCPUs (AMD EPYC).", "r²SCANh single point, 4 runs (spin-polarised): from 79 s (5 atoms, 128 k-points) to 9.7 min (10 atoms, 64 k-points) on 16 vCPUs, summing to 22 min.", "PBEsol+U single point, 4 runs (spin-polarised): from 5 s to 8 s (both of those: 10 atoms, 16 k-points) on 4 vCPUs (Intel Xeon), summing to 24 s.", "PBEsol+U search for the lowest filling of the orbitals, 2 runs (spin-polarised, light settings): 10 s (5 atoms, 32 k-points) and 29 s (10 atoms, 16 k-points) on 4 vCPUs (Intel Xeon).", "r²SCANh relaxation, 2 runs (spin-polarised): 4.1 min (5 atoms, 128 k-points, 5 steps) and 13 min (10 atoms, 64 k-points, 4 steps) on 16 vCPUs (AMD EPYC).", "Together these used 11 vCPU-hours."]}}